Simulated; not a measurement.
{"formula": "CaY2Mg", "space_group": "P4mm", "property": "orbital make-up of the electronic states", "method": {"name": "r²SCAN, with Löwdin's projections of the states", "program": "our DFT code", "known_error": "In our tests on 61 crystals, our DFT code and VASP agreed within 0.05 eV on a centre and 1 point on a share nine times in ten, but another choice of orbitals often changes a share by 10 to 60% of itself, and typically moves a centre by 0.1 eV, or by 0.3 for an early metal's d and 0.7 for a metal's p."}, "notes": ["Our DFT code projects the states on free atoms' orbitals, made orthogonal by Löwdin's method, and our own script averages over energy, so counts and shares are approximate.", "A shell's centre is the mean energy of the middle 80% of its filled states, over all its element's atoms, and its marks are the means around their 10% and 90% points. Its count includes its share of the bonds, so a formally empty shell has one too.", "Energies are from the Fermi level, and states are counted down to −17 eV. A shell may have gaps between its marks, so its centre is a mean and needn't be a level. Weight in a distant band can pull a mark far out, and the centre too.", "Densities of states are of both spins, and are converged to about 5%, except beside narrow peaks and in dips. Those at the Fermi level are averaged over about 0.1 eV, so beside a steep edge they take in its tail.", "The rest of the states lies in shells that aren't named, such as most elements' outer s, or in no orbital, as between the atoms. Most metals' empty p shells aren't projected on, so their neighbours' counts and shares take in part of that weight.", "The empty d shell of Ca is projected on for the shares, and not for the counts.", "The d shells of Ca and Y are wide enough to take in part of the neighbours' states, so their weight in the filled states and at the Fermi level can be too high.", "The remaining notes are on the crystal's structure and ground state.", "r²SCAN can give a metal moments that are too large, or that the real one lacks, and can choose the wrong order."], "caution": "The crystal's structure or ground state is in some doubt; see the notes after the results.", "structure": {"cell": {"a": 3.696, "c": 9.606}, "sites": [["Ca", "1a", 0, 0, 0], ["Y", "1a", 0, 0, 0.4519], ["Y", "1b", 0.5, 0.5, 0.7019], ["Mg", "1b", 0.5, 0.5, 0.234]], "relaxed_in": "r²SCAN", "starting_structure": "a calculated one from the Alexandria database"}, "values": {"filled_shells": {"Y 4d": {"electrons_per_atom": 2.2, "centre_eV": -0.92, "lower_mark_eV": -2.2, "upper_mark_eV": -0.2}}, "states_at_the_fermi_level_per_eV_per_atom": 0.85, "mean_states_per_eV_per_atom_in_ranges_from_the_fermi_level": {"−1.5 to 0 eV": 0.94, "−0.3 to 0 eV": 1.02, "0 to 0.3 eV": 0.99, "0 to 1.5 eV": 1.1}, "shares_at_the_fermi_level_percent": {"Y 4d": 51, "Ca 3d": 20, "the rest": 29}, "states_at_the_fermi_level_per_eV_per_atom_of_its_element": {"Ca 3d": 0.67, "Y 4d": 0.87}}, "ground_state": {"method": "r²SCAN", "program": "our DFT code", "energy_above_hull_meV_per_atom": 56, "magnetic_order": "ferromagnetic", "kind_of_order_is_decided_in_this_method": false}, "notes_on_the_results": {"notes": ["Within 1.5 eV of the Fermi level the density of states, per eV and atom and averaged over about 0.1 eV, is highest (1.42) at +0.85 eV. Within 1.5 eV of the Fermi level it is lowest (0.48) at the lower end of that range.", "The remaining notes are on the crystal's structure and ground state.", "The magnetic order is undecided, since the lowest states are too close to rank with confidence."]}, "run_times": {"this_property": ["Our DFT code, r²SCAN single point with density of states, 4 runs (4 atoms, 400 k-points, 2,268-point k-mesh for the density of states, spin-polarised): 27 to 48 s each on 16 vCPUs, summing to 2.4 min.", "Of these, the runs added for the analysis of the shells (methods run: r²SCAN) used 20 vCPU-minutes.", "Of these, the runs added for the analysis of the Fermi level (methods run: r²SCAN) used 18 vCPU-minutes.", "A calculation may also rest on runs that weren't added for it."]}}